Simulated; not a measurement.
{"formula": "NiV2O6", "space_group": "C2/c", "property": "infrared spectrum", "method": {"name": "r²SCAN+U (U = 2.4 eV on Ni and 1 eV on V), from the harmonic vibrations at Γ and the Born charges, with those charges from Berry phases, and with the electronic permittivity in HSE06", "program": "dft", "known_error": "In our tests of r²SCAN on 200 measured infrared and Raman lines of 41 crystals, half of the frequencies were within 1.6% and nine in ten within 7%, soft ones worst, but no intensity was compared with a measurement; none of those tests was on a magnet."}, "notes": ["In our tests HSE06's electronic permittivity was 5% below the measured one in MnO, and 7 to 25% below PBEsol+U's in four oxides.", "By symmetry, the optical modes are 13Ag + 14Bg, seen in Raman spectra alone; and 12Au + 12Bu, seen in infrared spectra alone.", "Only a few kinds of bond are examined in naming a mode's motion, so it may also stretch others.", "The lines are at their harmonic, transverse frequencies. Stability away from Γ wasn't calculated. Intensities are areas, averaged over directions and for a mole of the formula as it's written. A relative one has the largest as 100, and is null where symmetry forbids the line. Brackets give the direction of the field that is absorbed. Only the main shares of the kinetic energy are given.", "The remaining notes are on the crystal's structure and ground state.", "In our tests on oxides of divalent Mn or Ni, the gap in r²SCAN with a U was mostly too narrow, by up to 1.8 eV.", "r²SCAN+U can choose the wrong magnetic order, or give one to a crystal that really has none."], "caution": "The crystal's structure or ground state is in some doubt; see the notes after the results.", "values": {"infrared_active_lines": 24, "strongest_line_cm-1": 671, "its_intensity_km_per_mol": 4676, "total_intensity_km_per_mol": 10075, "highest_polar_longitudinal_frequency_cm-1": 1044, "lines": [{"frequency_cm-1": 79, "symmetry": "Bu (⊥ b)", "relative_intensity": 0, "raman_active": false, "kinetic_energy": "O 82%"}, {"frequency_cm-1": 84, "symmetry": "Bg", "relative_intensity": null, "raman_active": true, "kinetic_energy": "O 58%, V 42%"}, {"frequency_cm-1": 92, "symmetry": "Ag", "relative_intensity": null, "raman_active": true, "kinetic_energy": "O 59%, V 40%"}, {"frequency_cm-1": 127, "symmetry": "Au (∥ b)", "relative_intensity": 0, "raman_active": false, "kinetic_energy": "O 55%, Ni 24%, V 21%"}, {"frequency_cm-1": 128, "symmetry": "Ag", "relative_intensity": null, "raman_active": true, "kinetic_energy": "O 66%, V 34%"}, {"frequency_cm-1": 145, "symmetry": "Ag", "relative_intensity": null, "raman_active": true, "kinetic_energy": "O 49%, V 41%"}, {"frequency_cm-1": 148, "symmetry": "Bg", "relative_intensity": null, "raman_active": true, "kinetic_energy": "Ni 57%, O 26%, V 17%"}, {"frequency_cm-1": 169, "symmetry": "Ag", "relative_intensity": null, "raman_active": true, "kinetic_energy": "Ni 56%, O 27%, V 17%"}, {"frequency_cm-1": 171, "symmetry": "Bu (⊥ b)", "relative_intensity": 0, "raman_active": false, "kinetic_energy": "O 42%, Ni 42%, V 16%"}, {"frequency_cm-1": 178, "symmetry": "Bu (⊥ b)", "relative_intensity": 0, "raman_active": false, "kinetic_energy": "O 46%, Ni 32%, V 22%"}, {"frequency_cm-1": 180, "symmetry": "Bg", "relative_intensity": null, "raman_active": true, "kinetic_energy": "Ni 59%, O 34%"}, {"frequency_cm-1": 197, "symmetry": "Bg", "relative_intensity": null, "raman_active": true, "kinetic_energy": "O 53%, V 25%, Ni 22%"}, {"frequency_cm-1": 202, "symmetry": "Au (∥ b)", "relative_intensity": 0, "raman_active": false, "kinetic_energy": "O 80%, V 16%"}, {"frequency_cm-1": 217, "symmetry": "Au (∥ b)", "relative_intensity": 0, "raman_active": false, "kinetic_energy": "O 70%, V 20%"}, {"frequency_cm-1": 218, "symmetry": "Bu (⊥ b)", "relative_intensity": 0, "raman_active": false, "kinetic_energy": "O 69%, V 23%"}, {"frequency_cm-1": 231, "symmetry": "Bg", "relative_intensity": null, "raman_active": true, "kinetic_energy": "O 52%, V 37%"}, {"frequency_cm-1": 244, "symmetry": "Au (∥ b)", "relative_intensity": 0, "raman_active": false, "kinetic_energy": "O 64%, V 36%"}, {"frequency_cm-1": 249, "symmetry": "Bg", "relative_intensity": null, "raman_active": true, "kinetic_energy": "O 83%"}, {"frequency_cm-1": 270, "symmetry": "Ag", "relative_intensity": null, "raman_active": true, "kinetic_energy": "O 85%, V 15%"}, {"frequency_cm-1": 277, "symmetry": "Bu (⊥ b)", "relative_intensity": 5, "raman_active": false, "kinetic_energy": "O 41%, Ni 38%, V 21%"}, {"frequency_cm-1": 281, "symmetry": "Ag", "relative_intensity": null, "raman_active": true, "kinetic_energy": "O 57%, Ni 23%, V 19%"}, {"frequency_cm-1": 287, "symmetry": "Bu (⊥ b)", "relative_intensity": 0, "raman_active": false, "kinetic_energy": "O 94%"}, {"frequency_cm-1": 290, "symmetry": "Bg", "relative_intensity": null, "raman_active": true, "kinetic_energy": "O 79%, Ni 20%"}, {"frequency_cm-1": 290, "symmetry": "Au (∥ b)", "relative_intensity": 2, "raman_active": false, "kinetic_energy": "O 50%, Ni 36%"}, {"frequency_cm-1": 296, "symmetry": "Ag", "relative_intensity": null, "raman_active": true, "kinetic_energy": "O 80%"}, {"frequency_cm-1": 312, "symmetry": "Bg", "relative_intensity": null, "raman_active": true, "kinetic_energy": "O 65%, V 21%"}, {"frequency_cm-1": 325, "symmetry": "Bu (⊥ b)", "relative_intensity": 6, "raman_active": false, "kinetic_energy": "O 65%, Ni 21%"}, {"frequency_cm-1": 338, "symmetry": "Au (∥ b)", "relative_intensity": 0, "raman_active": false, "kinetic_energy": "O 87%"}, {"frequency_cm-1": 342, "symmetry": "Au (∥ b)", "relative_intensity": 0, "raman_active": false, "kinetic_energy": "O 93%"}, {"frequency_cm-1": 356, "symmetry": "Bg", "relative_intensity": null, "raman_active": true, "kinetic_energy": "O 90%"}, {"frequency_cm-1": 362, "symmetry": "Ag", "relative_intensity": null, "raman_active": true, "kinetic_energy": "O 83%, V 15%"}, {"frequency_cm-1": 378, "symmetry": "Bu (⊥ b)", "relative_intensity": 0, "raman_active": false, "kinetic_energy": "O 96%"}, {"frequency_cm-1": 389, "symmetry": "Bg", "relative_intensity": null, "raman_active": true, "kinetic_energy": "O 91%"}, {"frequency_cm-1": 391, "symmetry": "Ag", "relative_intensity": null, "raman_active": true, "kinetic_energy": "O 94%"}, {"frequency_cm-1": 419, "symmetry": "Au (∥ b)", "relative_intensity": 4, "raman_active": false, "kinetic_energy": "O 89%"}, {"frequency_cm-1": 503, "symmetry": "Bu (⊥ b)", "relative_intensity": 1, "raman_active": false, "kinetic_energy": "O 62%, V 38%"}, {"frequency_cm-1": 550, "symmetry": "Ag", "relative_intensity": null, "raman_active": true, "kinetic_energy": "O 70%, V 30%"}, {"frequency_cm-1": 600, "symmetry": "Bg", "relative_intensity": null, "raman_active": true, "kinetic_energy": "V 69%, O 31%"}, {"frequency_cm-1": 600, "symmetry": "Au (∥ b)", "relative_intensity": 0, "raman_active": false, "kinetic_energy": "V 66%, O 34%"}, {"frequency_cm-1": 671, "symmetry": "Bu (⊥ b)", "relative_intensity": 100, "raman_active": false, "kinetic_energy": "O 80%, V 20%", "motion": "stretches V–O"}, {"frequency_cm-1": 678, "symmetry": "Ag", "relative_intensity": null, "raman_active": true, "kinetic_energy": "O 80%, V 20%", "motion": "stretches V–O"}, {"frequency_cm-1": 791, "symmetry": "Au (∥ b)", "relative_intensity": 7, "raman_active": false, "kinetic_energy": "O 71%, V 29%", "motion": "stretches V–O"}, {"frequency_cm-1": 814, "symmetry": "Bg", "relative_intensity": null, "raman_active": true, "kinetic_energy": "O 71%, V 29%", "motion": "stretches V–O"}, {"frequency_cm-1": 830, "symmetry": "Bu (⊥ b)", "relative_intensity": 40, "raman_active": false, "kinetic_energy": "O 69%, V 31%", "motion": "stretches V–O"}, {"frequency_cm-1": 879, "symmetry": "Ag", "relative_intensity": null, "raman_active": true, "kinetic_energy": "O 69%, V 31%", "motion": "stretches V–O"}, {"frequency_cm-1": 910, "symmetry": "Au (∥ b)", "relative_intensity": 33, "raman_active": false, "kinetic_energy": "O 81%, V 19%", "motion": "stretches V–O"}, {"frequency_cm-1": 919, "symmetry": "Bg", "relative_intensity": null, "raman_active": true, "kinetic_energy": "O 76%, V 24%", "motion": "stretches V–O"}, {"frequency_cm-1": 953, "symmetry": "Bg", "relative_intensity": null, "raman_active": true, "kinetic_energy": "O 91%", "motion": "stretches V–O"}, {"frequency_cm-1": 956, "symmetry": "Au (∥ b)", "relative_intensity": 9, "raman_active": false, "kinetic_energy": "O 90%", "motion": "stretches V–O"}, {"frequency_cm-1": 964, "symmetry": "Ag", "relative_intensity": null, "raman_active": true, "kinetic_energy": "O 80%, V 20%", "motion": "stretches V–O"}, {"frequency_cm-1": 972, "symmetry": "Bu (⊥ b)", "relative_intensity": 4, "raman_active": false, "kinetic_energy": "O 77%, V 23%", "motion": "stretches V–O"}]}, "structure": {"cell": {"a": 9.902, "b": 8.893, "c": 5.742, "beta": 110.99}, "sites": [["Ni", "4e", 0, 0.0833, 0.25], ["V", "8f", 0.2039, 0.4078, 0.2427], ["O", "8f", 0.1138, 0.0809, 0.6392], ["O", "8f", 0.1386, 0.4896, 0.9436], ["O", "8f", 0.1466, 0.2331, 0.2248]], "relaxed_in": "r²SCAN+U (U = 2.4 eV on Ni and 1 eV on V)", "starting_structure": "a calculated one from the Materials Project"}, "ground_state": {"method": "r²SCAN+U", "program": "dft", "energy_above_hull_meV_per_atom": 1, "magnetic_order": "ferromagnetic", "kind_of_order_is_decided_in_this_method": false}, "notes_on_the_results": {"notes": ["The Born charges, as means over directions and each element's atoms, are 2.57 for Ni, 4.51 for V and −1.93 for O. A line's dipole needn't follow from the mean Born charges, since their principal values run from 3.44 to 5.75 for V and from −5.71 to −0.54 for O.", "The remaining notes are on the crystal's structure and ground state.", "The magnetic order is undecided, since the lowest states are too close to rank with confidence.", "The gap depends on the order: in r²SCAN+U and on the same k-points, another state, with opposed spins and no net moment, has a gap that is 0.08 eV wider."]}, "run_times": {"this_property": ["r²SCAN+U finite-difference Γ-point phonons with their ground state (18 atoms, 60 k-points, spin-polarised): 4.7 min on 16 vCPUs (AMD EPYC).", "r²SCAN+U single point with Berry-phase polarisation, 12 runs (18 atoms, 5×5×5 k-mesh, spin-polarised): 82 s to 4.5 min each on 4 vCPUs, summing to 29 min.", "r²SCAN+U single point with Berry-phase polarisation, 12 runs (18 atoms, 5×5×5 k-mesh, spin-polarised): 23 to 72 s each on 16 vCPUs, summing to 7.9 min.", "r²SCAN+U single point with Berry-phase polarisation, 4 runs (18 atoms, 5×5×5 k-mesh, spin-polarised): 4 s each on one H100 GPU, summing to 17 s.", "HSE06 single point (18 atoms, 18 k-points, spin-polarised): 25 s on 16 vCPUs (AMD EPYC).", "HSE06 DFPT permittivity and Born charges with their ground state (18 atoms, 18 k-points, further k-points of its own for the field's response, spin-polarised): 5.4 min on 32 vCPUs (AMD EPYC).", "Together these used 8.3 vCPU-hours and 17 s of an H100."]}}